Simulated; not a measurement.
{"material": "RhSn₂ on diamond(111)", "family": "contacts to diamond", "design": {"semiconductor": "diamond", "face": "(111)", "contact": "RhSn2", "termination": null}, "name": "RhSn₂ on diamond(111)", "semiconductor": "diamond", "semiconductor_face": "(111)", "contact": "RhSn2", "contact_structure": "relaxed from COD 1523795", "contact_space_group": "I4/mcm", "spin": "none, so any magnetic order is left out", "terminating_element": null, "segregated_element": null, "method": "Periodic cells of alternating semiconductor and contact, each with two interfaces and its own orientation of the contact, which takes the strain. The learned potential PET-MAD chose each cell's endings and arrangement. Our DFT code then relaxed all but the semiconductor's middle in r²SCAN (PAW, 480 eV). A barrier joins r²SCAN's Fermi level to the bulk's HSE06 band edges through the electrostatic potential in that middle, with spin–orbit coupling in the valence edge. It and the interface energy are means of the cell's two interfaces. The interface energy is against the bulk semiconductor and the strained contact, whose strain energy is the learned potential's, at the chemical potentials given, which are in the middle of any range that is left free, and against the pure element for any added atoms. That with no reservoir has each cell at the potentials that favour it least, of those that the two crystals allow. A relaxation has settled once its forces are under 0.12 eV/Å and the next step promises under 0.03 eV, or once they are under 0.35 eV/Å and two steps have gained under 0.03 eV.", "check_against_measurements": {"summary": "This method failed its comparison with measurements on such contacts. Against published hole barriers of 38 contacts on bare or terminated diamond, it was 0.62 eV off (root mean square), and 0.31 eV too high on average. The difference between two contacts or terminations was 0.66 eV off, which ties with the 0.67 eV of predicting none. Compounds and interface energies are unchecked. That comparison came before terminated faces were made to keep their order, and a rerun of most of those cases was no better. The calculated gap is 5.30 eV, against a measured 5.47 (as quoted by Baumann and Nemanich, Journal of Applied Physics 83, 2072, 1998). So these values are this method's, and aren't known to be a real contact's.", "properties": {}}, "notes": ["with one cell, the barrier is that of the arrangement found, and another search could give a different one", "every interface is clean and at 0 K; the search lets the outer 3 to 4 Å of each crystal mix, which for a reactive metal can take up most or all of the contact, as that may be only 11 Å thick", "the search is short and can miss the lowest arrangement, and the barriers have no image lowering or band bending", "the k-mesh is shifted to leave out the zone's centre, so states at a band's very edge aren't sampled; a negative barrier means that the Fermi level lies in the band, and its size is rough", "VASP supplied the band edges' small steps from the k-mesh to the true extrema, and the spin–orbit shift"], "electron_barrier_eV": 4.06, "hole_barrier_eV": 1.24, "hse06_band_gap_eV": 5.3, "interface_energy_J_per_m2": 3.7, "interface_energy_with_no_reservoir_J_per_m2": 3.82, "values_are": "means over the cells", "cells_without_a_result": 0, "barrier_standard_error_eV": 0.14, "barrier_standard_error_is": "from the 0.14 eV by which such a contact's cells usually scatter", "chemical_potentials_against_the_elements_eV": {"C": 0.0, "Rh": -0.66, "Sn": -0.33}, "cells": [{"contact_face": "(112)", "contact_strains_percent": [-4.1, -6.2], "area_angstrom2": 43.9, "formula": "C144Rh11Sn20", "electron_barrier_eV": 4.06, "hole_barrier_eV": 1.24, "interface_energy_J_per_m2": 3.7, "rough_electron_barriers_at_the_semiconductors_upper_and_lower_faces_from_the_field_in_its_middle_eV": [4.14, 3.98], "k_mesh": [6, 4, 1], "largest_force_eV_per_angstrom": 0.268, "relaxation_settled": true, "thickest_mixed_layer_angstrom": 0.0, "contact_atoms": 31, "contact_atoms_over_3.6_angstrom_from_the_semiconductors": 21, "structure_from_the_learned_potential": {"lattice_angstrom": [[5.035, 0.0, 0.0], [0.0, 8.722, 0.0], [2.655, 0.915, 32.821]], "species": ["Sn", "Rh", "Rh", "Sn", "Sn", "Sn", "Sn", "Rh", "C", "C", "C", "C", "C", "C", "C", "C", "C", "C", "C", "C", "C", "C", "C", "C", "C", "C", "C", "C", "C", "C", "C", "C", "C", "C", "C", "C", "C", "C", "C", "C", "C", "C", "C", "C", "C", "C", "C", "C", "C", "C", "C", "C", "C", "C", "C", "C", "C", "C", "C", "C", "C", "C", "C", "C", "C", "C", "C", "C", "C", "C", "C", "C", "C", "C", "C", "C", "C", "C", "C", "C", "C", "C", "C", "C", "C", "C", "C", "C", "C", "C", "C", "C", "C", "C", "C", "C", "C", "C", "C", "C", "C", "C", "C", "C", "C", "C", "C", "C", "C", "C", "C", "C", "C", "C", "C", "C", "C", "C", "C", "C", "C", "C", "C", "C", "C", "C", "C", "C", "C", "C", "C", "C", "C", "C", "C", "C", "C", "C", "C", "C", "C", "C", "C", "C", "C", "C", "C", "C", "C", "C", "C", "C", "Rh", "Sn", "Sn", "Sn", "Rh", "Sn", "Rh", "Rh", "Sn", "Sn", "Sn", "Sn", "Rh", "Sn", "Sn", "Rh", "Sn", "Sn", "Rh", "Sn", "Sn", "Rh", "Sn"], "cartesian_positions_angstrom": [[1.095, 5.586, -12.842], [4.815, 7.912, -12.165], [4.829, 3.413, -11.927], [2.314, 8.455, -11.818], [2.341, 2.955, -10.909], [3.832, 5.624, -10.639], [4.922, 1.172, -10.352], [1.307, 6.474, -10.235], [2.506, 2.913, -8.551], [3.787, 0.736, -8.471], [0.052, 7.222, -8.467], [1.264, 5.131, -8.435], [1.233, 0.726, -8.453], [2.482, 7.233, -8.46], [3.787, 5.106, -8.432], [5.028, 2.89, -8.412], [3.786, 7.978, -8.113], [1.252, 3.637, -8.077], [3.772, 3.628, -8.057], [2.506, 1.456, -8.056], [1.261, 7.995, -7.989], [0.01, 5.81, -7.932], [2.522, 5.808, -7.937], [5.035, 1.451, -7.903], [1.265, 3.637, -6.426], [3.779, 7.986, -6.438], [2.518, 1.448, -6.44], [3.782, 3.632, -6.425], [1.259, 7.998, -6.412], [2.523, 5.81, -6.396], [0.011, 5.82, -6.39], [5.035, 1.456, -6.382], [2.521, -0.005, -5.926], [5.045, 4.363, -5.913], [1.268, 2.182, -5.921], [2.524, 4.354, -5.916], [-0.002, -0.007, -5.908], [3.779, 6.54, -5.906], [3.768, 2.18, -5.909], [1.272, 6.546, -5.891], [1.263, 2.183, -4.371], [2.525, 0.001, -4.369], [3.776, 2.18, -4.362], [1.263, 6.542, -4.352], [2.525, 4.356, -4.362], [3.782, 6.544, -4.359], [5.04, 4.356, -4.359], [5.034, 8.717, -4.358], [3.78, 5.09, -3.85], [1.268, 5.085, -3.849], [0.004, 7.266, -3.846], [3.779, 0.728, -3.852], [2.524, 7.269, -3.849], [1.264, 0.728, -3.855], [0.0, 2.902, -3.851], [2.521, 2.902, -3.851], [3.777, 5.088, -2.313], [1.259, 5.088, -2.313], [0.0, 7.268, -2.313], [3.777, 0.727, -2.313], [2.518, 7.268, -2.313], [1.259, 0.727, -2.313], [0.0, 2.907, -2.313], [2.518, 2.907, -2.313], [0.0, 5.814, -1.799], [2.518, 5.814, -1.799], [1.259, 7.995, -1.799], [0.0, 1.454, -1.799], [3.777, 7.995, -1.799], [2.518, 1.454, -1.799], [1.259, 3.634, -1.799], [3.777, 3.634, -1.799], [0.0, 5.814, -0.257], [2.518, 5.814, -0.257], [1.259, 7.995, -0.257], [0.0, 1.454, -0.257], [3.777, 7.995, -0.257], [2.518, 1.454, -0.257], [1.259, 3.634, -0.257], [3.777, 3.634, -0.257], [1.259, 6.541, 0.257], [3.777, 6.541, 0.257], [2.518, 8.722, 0.257], [1.259, 2.18, 0.257], [0.0, 0.0, 0.257], [3.777, 2.18, 0.257], [2.518, 4.361, 0.257], [0.0, 4.361, 0.257], [1.259, 6.541, 1.799], [3.777, 6.541, 1.799], [2.518, 8.722, 1.799], [1.259, 2.18, 1.799], [0.0, 0.0, 1.799], [3.777, 2.18, 1.799], [2.518, 4.361, 1.799], [0.0, 4.361, 1.799], [2.518, 7.268, 2.313], [0.0, 7.268, 2.313], [3.777, 0.727, 2.313], [2.518, 2.907, 2.313], [1.259, 0.727, 2.313], [0.0, 2.907, 2.313], [3.777, 5.088, 2.313], [1.259, 5.088, 2.313], [2.516, 7.278, 3.852], [0.001, 7.274, 3.857], [3.774, 0.729, 3.856], [2.515, 2.902, 3.847], [1.253, 0.728, 3.864], [-0.003, 2.904, 3.844], [3.776, 5.092, 3.844], [1.251, 5.088, 3.845], [1.254, 3.631, 4.353], [3.776, 3.632, 4.355], [3.774, 7.997, 4.365], [5.028, 1.456, 4.371], [2.512, 5.822, 4.355], [1.26, 7.994, 4.37], [2.518, 1.453, 4.379], [5.031, 5.82, 4.366], [1.251, 3.634, 5.887], [3.771, 3.632, 5.896], [2.518, 5.821, 5.898], [-0.003, 5.826, 5.913], [1.258, 8.0, 5.917], [3.77, 8.002, 5.918], [2.511, 1.452, 5.937], [5.03, 1.456, 5.923], [2.51, 4.357, 6.348], [-0.004, 4.364, 6.398], [1.258, 6.548, 6.419], [3.772, 6.548, 6.429], [5.035, 8.716, 6.413], [1.254, 2.19, 6.429], [2.512, 0.003, 6.446], [3.773, 2.187, 6.438], [2.509, 4.362, 7.862], [-0.002, 8.712, 7.958], [-0.007, 4.364, 7.975], [1.252, 6.547, 8.017], [3.76, 6.538, 8.037], [1.258, 2.2, 8.039], [2.513, 0.015, 8.06], [3.789, 2.2, 8.064], [3.731, 5.062, 8.409], [1.284, 5.076, 8.4], [2.523, 2.958, 8.446], [0.017, 2.934, 8.465], [3.796, 0.73, 8.489], [2.501, 7.279, 8.493], [1.236, 0.738, 8.491], [-0.013, 7.248, 8.508], [2.673, 4.38, 10.241], [0.038, 0.495, 10.425], [0.137, 3.748, 10.612], [2.322, 6.995, 10.686], [4.837, 6.56, 11.112], [2.719, 2.204, 12.067], [1.373, 8.677, 12.649], [1.332, 4.379, 12.909], [3.837, 5.112, 13.181], [3.878, 8.063, 13.238], [0.107, 2.192, 13.842], [1.422, 6.588, 14.64], [5.074, 4.359, 15.522], [2.541, 3.661, 15.765], [2.596, 0.8, 15.858], [5.127, 0.066, 15.516], [3.809, 6.582, 16.448], [5.151, 2.255, 17.403], [3.818, 8.721, 18.147], [1.27, 7.972, 18.352], [1.204, 5.092, 18.599], [3.743, 4.477, 18.108], [2.558, 2.269, 19.113]]}, "structure_relaxed_in_r2scan": {"lattice_angstrom": [[5.035, 0.0, 0.0], [0.0, 8.722, 0.0], [2.419, 1.08, 32.64]], "species": ["Sn", "Rh", "Rh", "Sn", "Sn", "Sn", "Sn", "Rh", "C", "C", "C", "C", "C", "C", "C", "C", "C", "C", "C", "C", "C", "C", "C", "C", "C", "C", "C", "C", "C", "C", "C", "C", "C", "C", "C", "C", "C", "C", "C", "C", "C", "C", "C", "C", "C", "C", "C", "C", "C", "C", "C", "C", "C", "C", "C", "C", "C", "C", "C", "C", "C", "C", "C", "C", "C", "C", "C", "C", "C", "C", "C", "C", "C", "C", "C", "C", "C", "C", "C", "C", "C", "C", "C", "C", "C", "C", "C", "C", "C", "C", "C", "C", "C", "C", "C", "C", "C", "C", "C", "C", "C", "C", "C", "C", "C", "C", "C", "C", "C", "C", "C", "C", "C", "C", "C", "C", "C", "C", "C", "C", "C", "C", "C", "C", "C", "C", "C", "C", "C", "C", "C", "C", "C", "C", "C", "C", "C", "C", "C", "C", "C", "C", "C", "C", "C", "C", "C", "C", "C", "C", "C", "C", "Rh", "Sn", "Sn", "Sn", "Rh", "Sn", "Rh", "Rh", "Sn", "Sn", "Sn", "Sn", "Rh", "Sn", "Sn", "Rh", "Sn", "Sn", "Rh", "Sn", "Sn", "Rh", "Sn"], "cartesian_positions_angstrom": [[1.228, 5.35, -12.661], [4.85, 7.582, -12.188], [4.924, 3.174, -11.768], [2.39, 8.368, -11.933], [2.425, 2.682, -10.886], [3.812, 5.461, -10.646], [5.004, 0.806, -10.399], [1.311, 6.476, -10.173], [2.516, 2.899, -8.54], [3.791, 0.722, -8.494], [0.051, 7.219, -8.453], [1.271, 5.136, -8.445], [1.236, 0.717, -8.462], [2.479, 7.226, -8.461], [3.788, 5.1, -8.419], [5.036, 2.907, -8.383], [3.784, 7.969, -8.102], [1.262, 3.64, -8.105], [3.778, 3.629, -8.062], [2.514, 1.445, -8.062], [1.26, 7.99, -7.967], [0.011, 5.803, -7.926], [2.527, 5.805, -7.924], [5.035, 1.459, -7.951], [1.263, 3.627, -6.43], [3.778, 7.984, -6.448], [2.522, 1.444, -6.453], [3.776, 3.624, -6.422], [1.262, 7.994, -6.408], [2.528, 5.809, -6.388], [0.002, 5.812, -6.388], [5.032, 1.452, -6.402], [2.521, -0.005, -5.927], [5.04, 4.351, -5.924], [1.265, 2.172, -5.93], [2.519, 4.353, -5.921], [0.001, -0.008, -5.916], [3.78, 6.543, -5.9], [3.772, 2.175, -5.921], [1.264, 6.538, -5.891], [1.262, 2.181, -4.373], [2.525, -0.007, -4.371], [3.776, 2.179, -4.369], [1.261, 6.538, -4.358], [2.52, 4.352, -4.366], [3.781, 6.541, -4.36], [5.038, 4.356, -4.369], [5.032, 8.716, -4.365], [3.778, 5.083, -3.855], [1.262, 5.082, -3.855], [0.003, 7.264, -3.848], [3.776, 0.725, -3.857], [2.521, 7.261, -3.851], [1.263, 0.724, -3.863], [0.002, 2.906, -3.858], [2.52, 2.904, -3.854], [3.777, 5.088, -2.313], [1.259, 5.088, -2.313], [0.0, 7.268, -2.313], [3.777, 0.727, -2.313], [2.518, 7.268, -2.313], [1.259, 0.727, -2.313], [0.0, 2.907, -2.313], [2.518, 2.907, -2.313], [0.0, 5.814, -1.799], [2.518, 5.814, -1.799], [1.259, 7.995, -1.799], [0.0, 1.454, -1.799], [3.777, 7.995, -1.799], [2.518, 1.454, -1.799], [1.259, 3.634, -1.799], [3.777, 3.634, -1.799], [0.0, 5.814, -0.257], [2.518, 5.814, -0.257], [1.259, 7.995, -0.257], [0.0, 1.454, -0.257], [3.777, 7.995, -0.257], [2.518, 1.454, -0.257], [1.259, 3.634, -0.257], [3.777, 3.634, -0.257], [1.259, 6.541, 0.257], [3.777, 6.541, 0.257], [2.518, 8.722, 0.257], [1.259, 2.18, 0.257], [0.0, 0.0, 0.257], [3.777, 2.18, 0.257], [2.518, 4.361, 0.257], [0.0, 4.361, 0.257], [1.259, 6.541, 1.799], [3.777, 6.541, 1.799], [2.518, 8.722, 1.799], [1.259, 2.18, 1.799], [0.0, 0.0, 1.799], [3.777, 2.18, 1.799], [2.518, 4.361, 1.799], [0.0, 4.361, 1.799], [2.518, 7.268, 2.313], [0.0, 7.268, 2.313], [3.777, 0.727, 2.313], [2.518, 2.907, 2.313], [1.259, 0.727, 2.313], [0.0, 2.907, 2.313], [3.777, 5.088, 2.313], [1.259, 5.088, 2.313], [2.516, 7.268, 3.85], [-0.0, 7.268, 3.857], [3.775, 0.728, 3.859], [2.517, 2.904, 3.854], [1.26, 0.726, 3.861], [-0.001, 2.905, 3.848], [3.776, 5.09, 3.854], [1.256, 5.089, 3.855], [1.253, 3.628, 4.359], [3.78, 3.629, 4.358], [3.773, 7.994, 4.369], [5.036, 1.454, 4.37], [2.516, 5.822, 4.364], [1.261, 7.994, 4.371], [2.518, 1.452, 4.375], [5.033, 5.818, 4.373], [1.254, 3.628, 5.895], [3.78, 3.627, 5.898], [2.513, 5.814, 5.903], [-0.004, 5.817, 5.922], [1.26, 7.995, 5.92], [3.772, 7.992, 5.92], [2.518, 1.452, 5.934], [5.038, 1.454, 5.926], [2.515, 4.354, 6.36], [-0.001, 4.364, 6.412], [1.256, 6.54, 6.426], [3.77, 6.538, 6.433], [5.034, 8.714, 6.41], [1.265, 2.182, 6.435], [2.519, 0.002, 6.442], [3.776, 2.179, 6.434], [2.517, 4.349, 7.864], [-0.001, 8.705, 7.948], [-0.0, 4.356, 7.984], [1.253, 6.535, 8.022], [3.764, 6.53, 8.041], [1.262, 2.187, 8.044], [2.514, 0.003, 8.052], [3.79, 2.187, 8.067], [3.734, 5.051, 8.437], [1.294, 5.066, 8.424], [2.529, 2.95, 8.456], [0.017, 2.918, 8.464], [3.797, 0.718, 8.466], [2.505, 7.269, 8.479], [1.239, 0.722, 8.483], [-0.007, 7.245, 8.471], [2.684, 4.395, 10.248], [0.06, 0.437, 10.415], [0.154, 3.778, 10.576], [2.329, 6.988, 10.677], [4.842, 6.543, 11.19], [2.67, 2.19, 12.053], [1.296, 8.687, 12.732], [1.271, 4.298, 12.963], [3.782, 5.029, 13.155], [3.811, 8.037, 13.219], [0.028, 2.159, 13.851], [1.326, 6.533, 14.626], [5.009, 4.367, 15.588], [2.468, 3.64, 15.689], [2.53, 0.801, 15.716], [5.069, 0.006, 15.561], [3.663, 6.543, 16.426], [5.03, 2.241, 17.389], [3.698, 8.742, 18.079], [1.146, 7.897, 18.117], [1.076, 5.047, 18.561], [3.607, 4.431, 18.1], [2.388, 2.224, 19.047]]}}], "notes_on_the_results": {"notes": ["the search could add or remove atoms at the chemical potentials given, as if from a reservoir, and the interface energy includes what that gained; had the two crystals been their only source, with pure elements left over, the same cells would give 3.82 J/m², or less if those elements reacted in turn"]}, "run_times": ["structure search with the learned potential PET-MAD (175 atoms): 979 s on 16 vCPUs (AMD EPYC).", "r²SCAN relaxation in our DFT code (175 atoms): 243 s on 16 vCPUs (AMD EPYC).", "r²SCAN single point in our DFT code (175 atoms): 1,090 s on 16 vCPUs (Intel Xeon)."]}